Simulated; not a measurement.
{"formula": "Ir5Zn2AlB2", "space_group": "P4/mbm", "property": "relaxed structure and formation energy", "method": {"name": "r²SCAN", "program": "our DFT code", "known_error": "On alloys and other crystals with few anions or none in our tests, it missed measured formation enthalpies by 0.05 eV per atom and volumes by 1.5% on average. Its competing phases and elements may have used any of our builds. Put on one zero, their energies agreed within 0.13 meV per atom in nine of ten, but about one magnetic run in fifty ended in another state."}, "notes": ["A learned potential took the relaxation's first steps, and DFT finished it. No distortion of lower symmetry was looked for, except any that an order of spins or orbitals brings, so the crystal may be unstable against one.", "The values with spin–orbit coupling rest on a further run, with no atom moved. All the others leave it out. In our tests on six compounds, our DFT code and VASP differed by 0.01 eV per atom on average in the coupling's effect on the formation energy.", "The hull is built from a list of measured and predicted phases of these elements, in the same method. Most of those were relaxed by a learned potential and then loosely by DFT, which in a few left the potential's cell as it was.", "In our tests the cohesive energies of 22 transition metals missed by 0.4 eV per atom on average, and a compound carries its elements' errors in proportion.", "The states at the Fermi level are averaged over about 0.1 eV.", "A label such as Ir1 counts that element's sites, in the structure's order.", "Our list of phases has no other structure of this formula, so none was compared."], "structure": {"cell": {"a": 9.347, "c": 2.883}, "sites": [["Ir", "2c", 0, 0.5, 0.5], ["Ir", "8j", 0.0766, 0.2108, 0.5], ["Zn", "4g", 0.1762, 0.6762, 0], ["Al", "2a", 0, 0, 0], ["B", "4g", 0.3732, 0.8732, 0]], "relaxed_in": "r²SCAN", "before_relaxation": {"source": "a calculated one from the Alexandria database", "space_group": "P4/mbm", "cell": {"a": 9.446, "c": 2.899}, "sites": [["Ir", "2c", 0, 0.5, 0.5], ["Ir", "8j", 0.073, 0.2124, 0.5], ["Zn", "4g", 0.1768, 0.6768, 0], ["Al", "2a", 0, 0, 0], ["B", "4g", 0.3727, 0.8727, 0]]}}, "values": {"formation_energy_eV_per_atom": -0.409, "energy_above_hull_meV_per_atom": 57, "cohesive_energy_eV_per_atom": 5.86, "band_gap_eV": 0.0, "states_at_fermi_level_per_eV_per_atom": 0.24, "unenhanced_sommerfeld_coefficient_mJ_per_K2_per_mol_of_atoms": 0.56, "density_g_per_cm3": 15.04, "volume_Å3_per_atom": 12.59, "magnetic_order": "none", "formation_energy_with_spin_orbit_eV_per_atom": -0.387, "band_gap_with_spin_orbit_eV": 0.0, "states_at_fermi_level_with_spin_orbit_per_eV_per_atom": 0.24, "dimensions_of_bonding": 3, "is_polar": false, "nearest_neighbours_Å": {"Ir–B": 2.15, "Ir–Al": 2.54, "Zn–B": 2.6}, "neighbours": {"Ir1": "4 B at 2.21 Å, 4 Zn at 2.74 Å and 6 Ir (4 at 2.80 and 2 at 2.88 Å)", "Ir2": "2 B at 2.15 Å (84° apart), 2 Al at 2.54 Å, 4 Zn (2 at 2.74 and 2 at 2.96 Å) and 6 Ir at 2.80 to 2.97 Å", "Zn": "3 B (1 at 2.60 and 2 at 2.87 Å), 10 Ir (6 at 2.74 and 4 at 2.96 Å) and 2 Zn at 2.88 Å", "Al": "8 Ir at 2.54 Å and 2 Al at 2.88 Å", "B": "6 Ir (4 at 2.15 and 2 at 2.21 Å) and 3 Zn (1 at 2.60 and 2 at 2.87 Å)"}, "shortest_distances_of_other_pairs_Å": {"Zn–Al": 3.45}, "lowest_mixture_of_other_formulas": [{"formula": "Ir11Zn6B5", "space_group": "Pmm2", "share_of_atoms": 0.367, "formation_energy_eV_per_atom": -0.313, "structure_is_from": "the Materials Project"}, {"formula": "Ir9Zn3B5", "space_group": "P-62m", "share_of_atoms": 0.283, "formation_energy_eV_per_atom": -0.297, "structure_is_from": "our own calculations"}, {"formula": "Ir4ZnAl3", "space_group": "R-3m", "share_of_atoms": 0.267, "formation_energy_eV_per_atom": -0.89, "structure_is_by_analogy": true}, {"formula": "Ir2ZnB2", "space_group": "I4/mmm", "share_of_atoms": 0.083, "formation_energy_eV_per_atom": -0.353, "structure_is_from": "the Materials Project"}], "energy_above_that_mixture_meV_per_atom": 57}, "notes_on_the_results": {"notes": ["The formation energy is relative to fcc Ir, hcp Zn, fcc Al and α-rhombohedral B.", "No lower state came from starting with parallel spins.", "Its electrons could fill whole bands, but these overlap the next by at least 1.95 eV."]}, "run_times": {"relaxation_and_ground_state": ["The learned potential PET-MAD, first guess at the structure, which DFT may not use (20 atoms): 12 s on 4 vCPUs (AMD EPYC).", "Our DFT code, r²SCAN single point, 4 runs (20 atoms): from 20 s (126 k-points, light settings) to 42 s (126 k-points, spin-polarised, light settings) on 4 vCPUs (Intel Xeon), summing to 2.3 min.", "Our DFT code, r²SCAN single point (20 atoms, 352 k-points): 15 s on 16 vCPUs (Intel Xeon).", "Our DFT code, r²SCAN relaxation, 2 runs (20 atoms): 13 s (144 k-points, 5 steps) and 27 s (352 k-points, 4 steps) on 16 vCPUs (Intel Xeon).", "Our DFT code, r²SCAN single point with band energies (20 atoms, 162 k-points, bands at 120 k-points): 19 s on 16 vCPUs (Intel Xeon).", "Our DFT code, r²SCAN single point with density of states (20 atoms, 90 k-points, 720-point k-mesh for the density of states): 11 s on 16 vCPUs (Intel Xeon).", "Our DFT code, r²SCAN+SOC single point with density of states (20 atoms, 90 k-points, 720-point k-mesh for the density of states): 49 s on 16 vCPUs (Intel Xeon).", "Together these used 46 vCPU-minutes."]}}